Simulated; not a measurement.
{"material": "amorphous As₄₀Sb₁₅Te₄₅", "family": "chalcogenide glasses", "design": {"Ge": 0, "As": 40, "Sb": 15, "Si": 0, "Ga": 0, "chalcogens": {"Te": 100}}, "nominal_atomic_percent": {"As": 40, "Sb": 15, "Te": 45.0}, "method": "One small cell of this glass, which a learned potential quenched from the melt. r²SCAN-D3 in the DFT code relaxed the atoms without spin, in a cell whose volume the potential had set, and HSE06 was run on the result. A gap lies between a cell's highest filled and lowest empty levels at Γ. The gap without tail states leaves about four orbitals per hundred atoms out of each band. The formation energy is from the elements' crystals, with no correction. The quench is many orders of magnitude faster than any real melt's, and the glass has no hydrogen or pores, so a deposited film may be denser or lighter. This composition may crystallise or unmix when it is really melted. In tests r²SCAN-D3 lowered the potential's resting cells by 20 to 75 meV/atom, so the potential's structures are approximate. No glass with Sb and without Ge was compared with measurements. In such selenides this potential has given Sb four Se at 2.72 Å, where measured Ge–Ga–Sb–Se glasses have three at 2.58 Å, so this network may be its artefact.", "check_against_measurements": "None of these values has been checked against measurements.", "atoms_in_the_cell": {"As": 32, "Sb": 12, "Te": 36}, "shows_crystalline_order": false, "formation_energy_ev_per_atom": 0.076, "r2scan_gap_ev": 0.341, "r2scan_gap_without_tail_states_ev": 1.023, "hse06_gap_ev": 0.513, "hse06_gap_without_tail_states_ev": 1.315, "relaxation": {"converged": true, "steps": 17, "energy_change_ev": -2.256, "largest_force_left_ev_per_angstrom": 0.027}, "structure_from_the_learned_potential": {"cubic_cell_side_angstrom": 13.637, "positions_angstrom": {"As": [[5.284, 2.912, 3.244], [6.26, 1.783, 9.834], [5.976, 0.565, 3.49], [1.801, 10.241, 3.949], [0.829, 1.656, 11.118], [4.907, 11.419, 5.122], [3.665, 2.062, 12.668], [11.31, 0.643, 12.971], [2.973, 0.897, 1.1], [2.147, 10.965, 7.357], [1.976, 3.284, 3.409], [12.228, 0.688, 10.657], [2.932, 8.322, 13.578], [7.015, 4.363, 4.283], [3.428, 9.558, 5.759], [3.18, 5.922, 0.587], [6.142, 0.798, 6.113], [0.562, 1.042, 0.503], [5.55, 6.349, 1.352], [10.811, 8.607, 10.845], [1.067, 8.256, 10.101], [3.224, 13.248, 4.567], [3.722, 3.364, 5.143], [8.057, 0.977, 2.21], [9.182, 1.716, 12.085], [0.582, 10.115, 11.705], [3.265, 7.72, 11.153], [11.945, 10.818, 10.993], [1.153, 12.173, 5.419], [9.619, 12.783, 2.914], [0.12, 9.517, 7.431], [3.688, 1.205, 6.394]], "Sb": [[8.369, 4.923, 1.988], [0.672, 3.902, 9.071], [13.391, 3.504, 5.138], [8.904, 6.242, 6.044], [6.39, 7.599, 9.046], [9.049, 2.477, 4.862], [5.739, 10.923, 1.874], [13.448, 11.314, 1.863], [13.571, 8.521, 4.85], [4.377, 13.305, 11.617], [9.628, 10.098, 7.247], [12.349, 5.291, 1.678]], "Te": [[8.116, 10.693, 3.443], [8.538, 5.592, 9.088], [8.243, 0.071, 10.255], [6.933, 8.445, 6.383], [0.277, 8.474, 0.171], [3.451, 4.058, 9.656], [3.021, 12.05, 0.192], [6.903, 4.049, 11.174], [6.54, 7.243, 12.676], [5.982, 12.129, 7.427], [4.344, 5.931, 7.829], [13.273, 0.387, 2.895], [5.883, 3.044, 0.035], [4.288, 9.78, 9.903], [10.743, 3.867, 6.661], [12.143, 11.527, 7.911], [2.152, 13.421, 9.839], [11.636, 10.204, 3.738], [7.074, 13.217, 0.185], [10.661, 3.081, 2.437], [10.901, 11.704, 13.403], [10.094, 13.488, 5.408], [2.153, 5.899, 3.027], [6.805, 10.035, 13.059], [10.512, 5.583, 13.121], [0.907, 5.576, 6.636], [5.243, 8.279, 3.078], [0.342, 3.632, 0.013], [0.455, 1.549, 7.008], [10.86, 2.917, 10.393], [7.137, 2.811, 7.552], [13.451, 6.131, 10.931], [9.677, 7.029, 3.316], [8.68, 9.914, 9.954], [10.32, 8.349, 13.435], [11.009, 7.655, 7.353]]}}, "structure_relaxed_by_dft": {"cubic_cell_side_angstrom": 13.637, "positions_angstrom": {"As": [[5.453, 2.623, 3.346], [6.509, 1.889, 9.818], [6.077, 0.316, 3.912], [1.699, 10.122, 4.064], [0.908, 1.927, 10.847], [4.589, 11.386, 5.317], [3.695, 2.174, 12.918], [11.707, 0.533, 12.558], [3.035, 1.018, 1.387], [1.753, 11.197, 7.408], [2.166, 3.324, 3.229], [12.482, 0.768, 10.186], [3.016, 8.181, 13.515], [7.143, 4.241, 4.165], [3.09, 9.622, 6.07], [3.304, 5.807, 0.579], [6.018, 0.882, 6.345], [0.746, 1.02, 0.42], [5.613, 6.31, 1.421], [10.545, 8.463, 10.61], [1.269, 7.956, 9.798], [3.026, 13.189, 4.547], [3.83, 3.302, 5.059], [8.192, 0.697, 2.741], [9.493, 1.542, 11.944], [0.597, 9.666, 11.454], [3.341, 7.56, 11.129], [12.034, 10.457, 10.695], [0.905, 12.163, 5.287], [9.713, 12.464, 3.342], [13.401, 9.789, 7.497], [3.517, 1.198, 6.337]], "Sb": [[8.315, 4.836, 1.833], [1.051, 3.79, 8.746], [13.568, 3.727, 4.761], [8.684, 6.418, 6.002], [6.192, 7.688, 9.466], [9.304, 2.778, 4.897], [5.728, 10.812, 2.5], [13.516, 11.109, 1.384], [13.381, 8.554, 4.989], [4.401, 13.396, 11.862], [8.562, 10.415, 7.292], [12.17, 5.291, 1.967]], "Te": [[8.112, 10.525, 4.12], [8.513, 5.599, 8.967], [8.348, 13.591, 10.198], [6.444, 8.509, 6.771], [0.272, 8.113, 13.591], [3.742, 4.016, 9.606], [3.188, 12.108, 0.428], [7.065, 3.974, 11.368], [6.347, 7.595, 12.963], [5.713, 12.231, 7.577], [4.259, 6.042, 7.869], [13.186, 0.105, 2.541], [6.031, 3.0, 0.156], [4.231, 9.874, 10.268], [10.926, 4.571, 6.303], [11.601, 11.734, 7.54], [2.321, 13.584, 9.946], [11.698, 9.982, 3.237], [7.365, 13.359, 0.437], [10.618, 2.936, 2.308], [11.245, 11.566, 13.025], [10.475, 13.556, 5.63], [2.265, 5.943, 2.985], [7.369, 10.467, 0.212], [10.856, 5.413, 13.065], [1.258, 5.702, 6.373], [5.203, 8.151, 3.305], [0.037, 3.544, 0.065], [0.104, 1.711, 6.665], [10.941, 2.905, 10.181], [7.282, 3.334, 7.755], [13.505, 5.793, 10.46], [9.572, 7.027, 2.999], [8.33, 9.901, 10.301], [10.227, 8.12, 13.227], [10.483, 8.336, 6.827]]}}, "run_times": ["a learned potential's quench at 0.5 K/ps in LAMMPS, 4 melts to a run, 4 runs (400 atoms): 4,221 to 4,522 s each on 4 vCPUs (Intel Xeon).", "a learned potential's quench of 6 small cells in LAMMPS (80 atoms): 293 s on 4 vCPUs (AMD EPYC).", "r²SCAN-D3 relaxation, 6 runs (80 atoms): 220 to 438 s each on 16 vCPUs (AMD EPYC, Intel Xeon).", "r²SCAN-D3 single point, 6 runs (80 atoms): 10 to 31 s each on 16 vCPUs (AMD EPYC, Intel Xeon).", "HSE06 single point, 6 runs (80 atoms): 31 to 46 s each on 16 vCPUs (AMD EPYC, Intel Xeon)."]}